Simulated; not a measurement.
{"formula": "CsRb2PuCl5", "space_group": "Immm", "property": "band gap", "method": {"name": "HSE06, without phonons or spin–orbit coupling", "program": "dft", "known_error": "We have no test on such magnets, and in our tests on four magnetic dioxides of actinides HSE06 missed the measured gap by 0.3 eV on average."}, "notes": ["HSE06 with spin–orbit coupling isn't set up here for magnets.", "Spin–orbit coupling, which is left out, splits a partly filled f shell, and may change this gap markedly.", "Coordinates of k are in the reciprocal axes of the conventional cell.", "The remaining notes are on the crystal's structure and ground state.", "A partly filled 5f shell has several states in r²SCAN, and a calculation can end in one that is up to 0.1 eV per atom above the lowest, with another gap and another ranking of the magnetic orders. In our tests, r²SCAN's volumes for metals with moments on plutonium ran from 6% too small to 10% too large. In our tests, r²SCAN put plutonium's dihalides, Pu₂Cl₅ and Pu₂Br₅ 50 to 150 meV per atom below mixtures of the metal and the trihalide. That is doubtful, since a study of the phase diagram of Pu and PuCl₃ found no lower chloride (Los Alamos report LADC-5728).", "The ground state's moments on plutonium are the spins alone, without the orbital moments that spin–orbit coupling brings. The real moments on plutonium, and their order, may be quite different, and in many such metals they vanish.", "DFT can miss strong correlation in the 5f bands of plutonium, so the real states at the Fermi level may be quite different.", "Without a U, r²SCAN+rVV10 can turn an insulating oxide or halide with moments into a metal.", "r²SCAN+rVV10 can give a metal moments that are too large, or that the real one lacks, and can choose the wrong order."], "caution": "The crystal's structure or ground state is in some doubt; see the notes after the results.", "values": {"band_gap_eV": 0.73, "gap_type": "direct", "valence_top_at": "Γ", "conduction_bottom_at": "Γ", "least_direct_gap_eV": 0.73, "band_gap_with_spin_orbit_eV": null}, "structure": {"cell": {"a": 5.425, "b": 7.618, "c": 15.802}, "sites": [["Cs", "2a", 0, 0, 0], ["Rb", "4j", 0.5, 0, 0.2948], ["Pu", "2c", 0.5, 0.5, 0], ["Cl", "2d", 0.5, 0, 0.5], ["Cl", "8l", 0, 0.2501, 0.3682]], "relaxed_in": "r²SCAN+rVV10", "starting_structure": "a calculated one from the Alexandria database"}, "ground_state": {"method": "r²SCAN+rVV10", "program": "dft", "energy_above_hull_meV_per_atom": 65, "band_gap_eV": 0.0, "band_gap_with_spin_orbit_eV": 0.0, "magnetic_order": "ferromagnetic", "kind_of_order_is_decided_in_this_method": false}, "notes_on_the_results": {"notes": ["Both edges belong to the majority spin.", "The valence bands are as high at the zone-boundary point k = (0, 0.5, 0.5), to within 0.01 eV.", "The structure was relaxed as a metal's, since r²SCAN+rVV10 leaves it no gap.", "The remaining notes are on the crystal's structure and ground state.", "The magnetic order is undecided, since the lowest states are too close to rank with confidence.", "Spin–orbit coupling takes the ground state's density of states at the Fermi level from 0.14 to 0.42 per eV per atom."]}, "run_times": {"this_property": ["HSE06 single point with band energies, 2 runs (9 atoms, 48 k-points, bands at 4 k-points, spin-polarised): 5.5 to 7.2 min each on 16 vCPUs (Intel Xeon).", "HSE06 single point with band energies (9 atoms, 48 k-points, bands at 4 k-points, spin-polarised): 7.0 min on 32 vCPUs (Intel Xeon).", "PBEsol+U single point, 2 runs (9 atoms, 9 k-points, spin-polarised): 5 s each on 4 vCPUs (AMD EPYC).", "PBEsol+U search for the lowest filling of the orbitals (9 atoms, 9 k-points, spin-polarised, light settings): 28 s on 4 vCPUs (AMD EPYC).", "Together these used 7.2 vCPU-hours."]}}